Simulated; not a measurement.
{"material": "amorphous Si₉₄Zr₆ oxynitride with 93% N", "nominal_atomic_percent": {"N": 53.68, "O": 4.04, "Si": 39.74, "Zr": 2.54}, "how_its_cells_were_made": "The learned potential PET-MAD-S 1.6 cooled 6 melts of about 98 atoms (starting temperature 3700 to 4200 K) at 82 to 92 K/ps, with its pressure corrected to DFT's, to 45% of their starting temperature, and then to 300 K in a few ps. VASP, in r²SCAN+rVV10 without spin, then relaxed each glass's atoms and volume at 0 K. Springs kept the hot anions from pairing. So fast a quench leaves more disorder than a real glass has, and the composition may really crystallise or unmix.", "cell": "Number 3 of 6. One cell's values scatter about the glass's.", "atoms_in_the_cell": {"N": 52, "O": 4, "Si": 39, "Zr": 2}, "structure": {"method": "A learned potential's quench, last relaxed in r²SCAN+rVV10 by our DFT code.", "cubic_cell_side_angstrom": 10.246, "positions_angstrom": {"N": [[5.34, 5.26, 7.39], [8.08, 9.83, 4.15], [4.2, 4.93, 9.92], [9.05, 7.86, 7.19], [7.85, 5.77, 7.42], [9.78, 3.96, 7.12], [5.26, 9.26, 3.97], [10.07, 9.34, 9.44], [9.45, 1.79, 8.9], [6.46, 8.35, 6.28], [3.08, 0.96, 4.94], [2.12, 5.7, 3.66], [6.65, 3.88, 3.48], [0.59, 8.67, 1.77], [0.38, 6.26, 5.81], [0.56, 6.35, 8.37], [9.32, 4.6, 9.79], [6.39, 1.03, 2.37], [7.03, 3.41, 6.11], [7.82, 9.04, 1.04], [3.17, 3.89, 1.59], [1.47, 3.35, 5.24], [3.99, 2.22, 9.58], [8.61, 2.66, 2.09], [7.15, 6.89, 4.12], [1.8, 0.71, 8.21], [6.69, 1.1, 9.98], [1.43, 3.84, 9.37], [6.21, 1.49, 4.89], [4.52, 6.63, 4.84], [3.08, 10.2, 2.27], [8.24, 5.45, 2.0], [0.09, 9.45, 5.27], [6.59, 6.31, 10.01], [3.3, 7.52, 2.15], [9.16, 7.16, 10.15], [0.82, 1.13, 0.73], [1.38, 6.01, 0.94], [2.69, 8.59, 4.59], [7.22, 0.73, 7.35], [6.82, 8.55, 8.67], [2.18, 8.22, 7.47], [5.89, 3.38, 1.05], [4.31, 3.77, 5.12], [2.73, 8.63, 10.23], [9.15, 1.77, 5.43], [5.41, 9.05, 0.78], [2.68, 5.52, 6.45], [0.53, 3.77, 2.2], [6.87, 3.2, 8.72], [0.35, 0.94, 3.14], [4.37, 9.99, 8.01]], "O": [[4.4, 7.34, 8.65], [5.4, 5.78, 2.21], [3.5, 2.37, 7.08], [9.38, 4.29, 4.38]], "Si": [[5.8, 7.77, 4.77], [9.55, 5.69, 7.1], [10.04, 3.38, 8.74], [5.91, 3.19, 4.83], [9.56, 0.43, 4.4], [4.31, 5.32, 5.98], [1.87, 4.81, 2.18], [6.61, 0.03, 1.04], [6.08, 9.64, 7.57], [0.0, 2.13, 1.91], [1.34, 0.03, 2.03], [3.83, 8.94, 1.31], [1.58, 5.09, 5.15], [3.02, 3.62, 10.04], [0.52, 0.66, 9.32], [9.19, 4.18, 2.73], [9.45, 8.67, 0.71], [6.66, 8.07, 0.04], [7.39, 7.46, 7.47], [6.91, 2.68, 2.23], [1.67, 6.71, 7.04], [5.7, 2.53, 9.85], [0.65, 5.34, 9.84], [3.07, 2.56, 5.51], [9.85, 7.86, 8.68], [3.15, 7.13, 3.83], [6.81, 4.35, 7.44], [6.51, 0.19, 3.85], [7.72, 1.63, 8.74], [3.59, 9.92, 3.94], [3.4, 1.25, 8.26], [10.0, 3.23, 5.54], [4.73, 4.61, 1.31], [8.22, 5.73, 0.27], [1.88, 7.61, 1.16], [7.49, 1.74, 5.99], [5.12, 5.94, 8.98], [3.37, 8.6, 8.63], [6.83, 5.6, 3.04]], "Zr": [[8.86, 8.07, 5.09], [1.86, 9.79, 6.11]]}}, "density": {"method": "The volume that VASP's r²SCAN+rVV10 gave after the learned potential's quench.", "known_error": "It was 4% from the measured density (root mean square) in 45 oxide glasses and dense films.", "g_per_cm3": 3.2}, "thermal_conductivity": {"method": "Calculated by the harmonic theory of Allen and Feldman, in r²SCAN+rVV10 without spin, by our plane-wave PAW DFT code. That relaxed the cell's atoms again at its volume, to 0.003 eV/Å, and found its force constants by perturbation theory, at 500 eV and Γ. They were interpolated to 4×4×4 wavevectors, with the long-ranged forces of the Born charges. A mode's diffusivity sums its couplings to the others by the heat flux, and we gave that sum's delta function a Gaussian's standard deviation of 1.9 meV, which is four spacings of the lower half of the modes. The modes have Bose–Einstein statistics, and the structure is frozen at every temperature. Anharmonicity, the long free paths of sound waves, any electrons' heat and a film's interfaces are left out.", "known_error": "It usually reads low, and it failed its check on films. For about 55 bulk oxide glasses at room temperature, it gave a median 0.8 of the measured value, and 0.65 to 1.1 for eight in ten. About a quarter of those were measured as diffusivities, which we multiplied by our own heat capacities. For 19 oxide and nitride films the median was 0.8 too, but that range was 0.5 to 1.6, and it predicted the changes between one laboratory's films no better than assuming none. In–Zn and In–Ga–Zn oxides read 0.45 to 0.75, and no oxide of Hf or Zr could be checked. Other temperatures are nearly unchecked, and the cold values can be much lower still, as Si₃N₄'s was at 100 K.", "cautions": ["Some of these results are doubtful; see the notes after them."], "at_300_k_w_per_m_k": 1.41, "along_x_y_and_z_at_300_k_w_per_m_k": [1.52, 1.44, 1.27], "by_temperature_w_per_m_k": {"100 K": 0.488, "150 K": 0.812, "200 K": 1.07, "250 K": 1.26, "300 K": 1.41, "400 K": 1.61, "500 K": 1.73, "600 K": 1.81}, "notes_on_the_results": {"cautions": ["In this cell, halving or doubling the Gaussian changes the value at 100 K by 16%."]}}, "dielectric_response": {"method": "Perturbation theory in r²SCAN+rVV10 by our DFT code, on a shifted 2×2×2 mesh, with the ions' part from the harmonic modes at Γ. One soft mode can dominate that part in a cell.", "known_error": "These weren't themselves checked against measurements. In 356 oxide cells both constants were a median 2% above those of a method in VASP, whose static constant erred by about 25% against measured oxides. That one was 1.6 to 1.8 times too high for five of nine films with much La or Zr, and only 0.4 to 0.6 of the four highest measured constants, those of Nb₂O₅, SrTa₂O₆, LaLuO₃ and a bismuth borate.", "electronic_dielectric_constant": 4.19, "static_dielectric_constant": 9.18, "mean_born_charges_e": {"N": -2.51, "O": -2.11, "Si": 3.32, "Zr": 4.73}}, "run_times": ["r²SCAN+rVV10 relaxation, perturbation theory with a field and Allen–Feldman sums in our DFT code (97 atoms): 289 s on 16 vCPUs (AMD EPYC)."]}